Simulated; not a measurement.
{"formula": "Nb12CuSn3", "space_group": "Pmmm", "property": "electric field gradients and quadrupole couplings", "method": {"name": "r²SCAN", "program": "dft", "known_error": "In our tests on 74 crystals, 83 quadrupole couplings of various elements lay typically 10% from the measured ones, and within 25% four times in five, though small ones can be far off."}, "notes": ["The gradients are for atoms at rest. Vzz is the tensor's principal value of largest size. A coupling is the size of eQVzz/h, for the isotope's tabulated quadrupole moment Q (Stone, IAEA, INDC(NDS)-0833, 2021). A site's number counts its element's sites in the structure's order.", "Spin–orbit coupling is left out, which can move the gradients at and beside Sn. In our tests it moved some heavy elements' by next to nothing, and Bi's in Bi₂Se₃ by over half."], "caution": "Some of these results are doubtful; see the notes after them.", "structure": {"cell": {"a": 5.246, "b": 5.262, "c": 10.523}, "sites": [["Nb", "2m", 0, 0.2598, 0], ["Nb", "2n", 0, 0.244, 0.5], ["Nb", "2s", 0.5, 0, 0.1172], ["Nb", "2s", 0.5, 0, 0.3707], ["Nb", "4x", 0.2519, 0.5, 0.2419], ["Cu", "1f", 0.5, 0.5, 0], ["Sn", "1h", 0.5, 0.5, 0.5], ["Sn", "2q", 0, 0, 0.2499]], "relaxed_in": "r²SCAN", "starting_structure": "a calculated one from the Alexandria database"}, "values": {"sites": {"Nb1": {"Vzz_1e21_V_per_m2": 7.67, "asymmetry": 0.4, "isotope": "93Nb", "quadrupole_coupling_size_MHz": 59.4, "highest_NQR_line_MHz": 9.77}, "Nb2": {"Vzz_1e21_V_per_m2": 7.67, "asymmetry": 0.19, "isotope": "93Nb", "quadrupole_coupling_size_MHz": 59.3, "highest_NQR_line_MHz": 9.86}, "Nb3": {"Vzz_1e21_V_per_m2": 14.0, "asymmetry": 0.08, "isotope": "93Nb", "quadrupole_coupling_size_MHz": 108, "highest_NQR_line_MHz": 18.1}, "Nb4": {"Vzz_1e21_V_per_m2": 2.59, "asymmetry": 0.12, "isotope": "93Nb", "quadrupole_coupling_size_MHz": 20.0, "highest_NQR_line_MHz": 3.34}, "Nb5": {"Vzz_1e21_V_per_m2": 8.07, "asymmetry": 0.05, "isotope": "93Nb", "quadrupole_coupling_size_MHz": 62.5, "highest_NQR_line_MHz": 10.4}, "Cu": {"Vzz_1e21_V_per_m2": -0.68, "asymmetry": 0.68, "Vzz_axis": "along a", "isotope": "63Cu", "quadrupole_coupling_size_MHz": 3.64, "highest_NQR_line_MHz": 1.96}, "Sn1": {"Vzz_1e21_V_per_m2": 3.06, "asymmetry": 0.01}, "Sn2": {"Vzz_1e21_V_per_m2": -0.46, "asymmetry": 0.96}}}, "ground_state": {"method": "r²SCAN", "program": "dft", "energy_above_hull_meV_per_atom": 45, "magnetic_order": "none"}, "notes_on_the_results": {"notes": ["By Löwdin's projections, Cu's d orbitals hold 9.58 electrons, and dxy + dx²−y² − (dxz + dyz)/2 − dz² is −0.01, with z along the axis of Vzz. These counts move charge from anions to cations, so they compare only between sites with like neighbours, and to about 0.03 electron. A positive imbalance makes Vzz more positive, but uneven p orbitals, which aren't counted, often outweigh it.", "At Nb1, Nb2, Nb3, Nb4, Nb5, Sn1 and Sn2, a coarser mesh of k-points may change the gradient by up to a quarter, or by 0.04 × 10²¹ V/m² where it is small.", "Where the asymmetry is near 1, Vzz's sign and axis say little."]}, "run_times": {"this_property": ["r²SCAN single point with electric field gradients, 2 runs (16 atoms): 20 s (294 k-points) and 40 s (648 k-points) on 16 vCPUs (Intel Xeon).", "r²SCAN single point (16 atoms, 294 k-points): 24 s on 16 vCPUs (Intel Xeon).", "Together these used 22 vCPU-minutes."]}}